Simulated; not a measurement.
{"series": "β-Hydride elimination from OMe in M(OMe)5, in the gas", "what_changes": "the central atom, M", "about": "These values are gathered from the members' own records, and the series may have further members that aren't given here. A pair of members is compared in the methods that have both. The methods disagree on it if two put it in opposite orders, each by more than any stated margin, and it's otherwise too close to tell if one is within that margin. Signs are counted likewise. A percentage is null where the mean size is within the margin. Agreement between methods doesn't show that they're right.", "quantities": [{"quantity": "the reaction's enthalpy at 298 K, in kJ/mol", "methods_and_checks": ["Single points, in Gaussian bases, on PBE0-D3(BJ) structures, with shared vibrational and spin–orbit terms. CCSD(T) is in a triple-zeta basis, with MP2's correction to quadruple zeta. A member may never have been made. The check that follows covers only the members that are marked as within it. On 16 measured enthalpies of reductive elimination (of H2, CH4, SiH4 or a halogen, mostly from groups 13 and 14), ωB97M-V is off by a mean of 11 kJ/mol (3.7%), and passes the marks that were set beforehand."], "members": [{"member": "Nb(OMe)5", "ωB97M-V": 203.9, "PBE0-D3(BJ)": 211.8, "r²SCAN-D4": 217.8, "ωB97M(2)": 207.0, "CCSD(T)": 203.9}, {"member": "Ta(OMe)5", "ωB97M-V": 213.0, "PBE0-D3(BJ)": 219.2, "r²SCAN-D4": 223.4, "ωB97M(2)": 213.8, "CCSD(T)": 217.3}, {"member": "Mo(OMe)5", "ωB97M-V": 189.9, "PBE0-D3(BJ)": 203.0, "r²SCAN-D4": 209.0, "ωB97M(2)": 198.7, "CCSD(T)": 191.9}, {"member": "W(OMe)5", "note": "Without the double hybrid the functionals' values of the barrier still span 56 kJ/mol, and no CCSD(T) decides between them.", "ωB97M-V": 194.1, "PBE0-D3(BJ)": 203.0, "r²SCAN-D4": 206.2, "ωB97M(2)": 199.6}], "agreement": {"margin": 4.0, "all methods": {"on_each_member's_sign": {"agree": 4, "disagree": 0}, "on_each_pair's_order": {"agree": 5, "disagree": 0, "too_close_to_tell": 1}}, "PBE0-D3(BJ) against ωB97M-V": {"on_each_member's_sign": {"agree": 4, "disagree": 0}, "on_each_pair's_order": {"agree": 5, "disagree": 0, "too_close_to_tell": 1}, "mean_difference": 9.02, "mean_absolute_difference_as_percent_of_the_mean_size": 4.5, "mean_absolute_difference_in_changes_between_members_as_percent_of_their_mean_size": 27.4}, "r²SCAN-D4 against ωB97M-V": {"on_each_member's_sign": {"agree": 4, "disagree": 0}, "on_each_pair's_order": {"agree": 5, "disagree": 0, "too_close_to_tell": 1}, "mean_difference": 13.9, "mean_absolute_difference_as_percent_of_the_mean_size": 6.9, "mean_absolute_difference_in_changes_between_members_as_percent_of_their_mean_size": 35.3}, "ωB97M(2) against ωB97M-V": {"on_each_member's_sign": {"agree": 4, "disagree": 0}, "on_each_pair's_order": {"agree": 5, "disagree": 0, "too_close_to_tell": 1}, "mean_difference": 4.55, "mean_absolute_difference_as_percent_of_the_mean_size": 2.3, "mean_absolute_difference_in_changes_between_members_as_percent_of_their_mean_size": 33.4}, "CCSD(T) against ωB97M-V": {"on_each_member's_sign": {"agree": 3, "disagree": 0}, "on_each_pair's_order": {"agree": 3, "disagree": 0}, "mean_difference": 2.1, "mean_absolute_difference_as_percent_of_the_mean_size": 1.0, "mean_absolute_difference_in_changes_between_members_as_percent_of_their_mean_size": 18.6}}}, {"quantity": "the saddle point's enthalpy over the separate reactants at 298 K, in kJ/mol", "methods_and_checks": ["Single points, in Gaussian bases, on PBE0-D3(BJ) structures, with shared vibrational and spin–orbit terms. CCSD(T) is in a triple-zeta basis, with MP2's correction to quadruple zeta. A member may never have been made. The check that follows covers only the members that are marked as within it. A check on 9 measured activation energies (of β-hydride elimination from alkyls of B, Al and Ga, and of the decay of SiH4, Si2H6 and GeH4) missed its marks, as only 5 gave a saddle in PBE0. With ωB97M-V added for such saddles, 9 of the same cases give one, and ωB97M-V is off by a mean of 10 kJ/mol (6.3%), and most on Si2H6, whose saddle lies under its products. Its changes between like molecules are 83% off, and too few are clear for a verdict."], "members": [{"member": "Nb(OMe)5", "note": "In enthalpy the saddle lies below the separate products, so parting those takes more than this barrier.", "ωB97M-V": 192.0, "PBE0-D3(BJ)": 201.9, "r²SCAN-D4": 199.8, "ωB97M(2)": 195.5, "CCSD(T)": 192.3}, {"member": "Ta(OMe)5", "note": "In enthalpy the saddle lies below the separate products, so parting those takes more than this barrier.", "ωB97M-V": 199.6, "PBE0-D3(BJ)": 208.4, "r²SCAN-D4": 204.8, "ωB97M(2)": 199.8, "CCSD(T)": 204.7}, {"member": "Mo(OMe)5", "note": "In enthalpy the saddle lies below the separate products, so parting those takes more than this barrier. ", "ωB97M-V": 183.0, "PBE0-D3(BJ)": 193.7, "r²SCAN-D4": 187.5, "ωB97M(2)": 188.6, "CCSD(T)": 183.4}, {"member": "W(OMe)5", "note": "Without the double hybrid the functionals' values of the barrier still span 56 kJ/mol, and no CCSD(T) decides between them.", "ωB97M-V": 203.7, "PBE0-D3(BJ)": 180.2, "r²SCAN-D4": 148.1, "ωB97M(2)": 193.5}], "agreement": {"margin": 4.0, "all methods": {"on_each_member's_sign": {"agree": 4, "disagree": 0}, "on_each_pair's_order": {"agree": 3, "disagree": 3}}, "PBE0-D3(BJ) against ωB97M-V": {"on_each_member's_sign": {"agree": 4, "disagree": 0}, "on_each_pair's_order": {"agree": 3, "disagree": 3}, "mean_difference": 1.48, "mean_absolute_difference_as_percent_of_the_mean_size": 6.8, "mean_absolute_difference_in_changes_between_members_as_percent_of_their_mean_size": 148.8}, "r²SCAN-D4 against ωB97M-V": {"on_each_member's_sign": {"agree": 4, "disagree": 0}, "on_each_pair's_order": {"agree": 3, "disagree": 3}, "mean_difference": -9.52, "mean_absolute_difference_as_percent_of_the_mean_size": 9.4, "mean_absolute_difference_in_changes_between_members_as_percent_of_their_mean_size": 273.9}, "ωB97M(2) against ωB97M-V": {"on_each_member's_sign": {"agree": 4, "disagree": 0}, "on_each_pair's_order": {"agree": 4, "disagree": 1, "too_close_to_tell": 1}, "mean_difference": -0.225, "mean_absolute_difference_as_percent_of_the_mean_size": 2.5, "mean_absolute_difference_in_changes_between_members_as_percent_of_their_mean_size": 72.7}, "CCSD(T) against ωB97M-V": {"on_each_member's_sign": {"agree": 3, "disagree": 0}, "on_each_pair's_order": {"agree": 3, "disagree": 0}, "mean_difference": 1.93, "mean_absolute_difference_as_percent_of_the_mean_size": 1.0, "mean_absolute_difference_in_changes_between_members_as_percent_of_their_mean_size": 28.9}}}]}